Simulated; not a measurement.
{"fragment": "NH2NH", "formula": "H3N2", "covered_by": "F*, 12 in the cell, or 11.8 a nm²", "face": "Ru(0001)", "about": "Part of a network of reactions for the thermal atomic layer deposition of Ru on itself. The slab was cut from the crystal at rev-vdW-DF2's lattice (a = 2.711, c = 4.276 Å), and is 6.4 Å thick, with its lowest 50% of atoms held. In rev-vdW-DF2's tests of this slab with Cl, CO and an adatom, a finer k-mesh than the energies' moved an energy of adsorption by up to 0.01 eV (0.5%), a wider cell (where the site was the same) by 0.01 eV (0.6%), and more held layers by 0.07 eV (3.3%), where the percentages are of those energies' mean size.", "method": "Plane-wave PAW DFT in our DFT code. rev-vdW-DF2 made the structures and vibrations, from starts that learned potentials proposed, and r²SCAN+rVV10, optB88-vdW and RPBE are single points on those structures. optB88-vdW is close kin to rev-vdW-DF2, so their agreement shows little. RPBE has no dispersion, so it binds large fragments too weakly, to the slab and to each other. A star marks what is adsorbed. Energies are electronic, with no zero-point energy unless they say so. PET-MAD ran with D3 dispersion. The slab is Ru64, with its lowest 32 atoms held, in a cell of 1.02 nm² by 22.5 Å, with a dipole correction. Its k-mesh is 2×2 shifted for structures and 3×3 shifted for energies, which are extrapolated from a Gaussian smearing of 0.2 eV. Each energy had a search for lower electronic states. rev-vdW-DF2's also tested for a magnet, and the other methods have spin only where it found one. In a bond or a structure the slab's atoms are marked (s) and the layer's (l), and z is from the slab's highest atom under the layer alone. Atoms count as bonded within 1.22 times the sum of their covalent radii plus 0.1 Å, and hollows of different stacking aren't told apart. Wavenumbers are with the slab held still, so by the reduced mass the stretch of a bond to one of its atoms is too low, by up to about half where that atom is much the lighter. The layer is held still too, so the stretch of a heavy atom's bond to one of its light atoms can be several times too low. The layer's copies are spectators, and whatever the equation names is added to them. Every structure has that same count, which stay whole on the slab but are arranged anew, and its energy is taken against the layer alone, as its own search arranged it, which needn't be the lowest way. What is added can squeeze the spectators into the rest of a small cell, which can cost more than on a wide face at this coverage. Only a metal atom that is added, bare or in a complex, may bond to spectators, and not if one of its ligands is their like. Any other bond to one counts as another species, and so as another step. Whether such a layer would form, or last at a process's temperature, isn't tested here.", "the_layer_alone_in_rev-vdW-DF2": {"copies_by_their_bonds": {"F to 3 Ru": 8, "F to 1 Ru": 4}}, "known_errors": ["Against 9 binding energies of H, O and small molecules on Ru, Rh and Ir, derived from measurements, the mean absolute error was 0.33 eV (29% of the mean size) in rev-vdW-DF2, 0.49 (43%) in r²SCAN+rVV10, 0.33 (29%) in optB88-vdW and 0.29 (25%) in RPBE. In rev-vdW-DF2, all of them were too strong. RPBE's error is mostly that of NH₃ and two alkanes, which it binds too weakly or not at all. In rev-vdW-DF2, 7 differences between them of over 0.2 eV (0.61 on average) were 25% off, and 100% had the right sign. So rev-vdW-DF2 missed our pass mark (0.2 eV and 25%, with differences under 50% off and 85% right in sign). Trends between faces are barely tested. No measured case had a halogen, a precursor or a large ligand, or was on Mo or a compound.", "That check is of clean faces. Among spectators only two values were checked, water's binding among O on Ru and CO's barrier to burning among O on Rh (with 0.44 of a layer, against the measured 0.5), and the mean absolute error was 0.18 eV (20% of the mean size) in rev-vdW-DF2, 0.33 (37%) in r²SCAN+rVV10, 0.18 (21%) in optB88-vdW and 0.27 (30%) in RPBE. These are too few for a pass.", "A lower arrangement may exist. A fragment that is no step's reactant has seldom had such a start.", "Of 161 random states and tops on covered faces, a search twice as long from another seed found one lower by over 0.1 eV for 29 (18%), by 1.12 eV at most, and only a higher one for 25. It found one for 1 of the 2 that had none.", "In 14 random cases with no spin in the narrower cells, VASP's r²SCAN+rVV10 gave the saddles' heights over their two ends within 0.008 eV of this program's on average (1.0% of their mean size), and 0.04 eV at worst."], "search": "The learned potential PET-MAD relaxed 72 starts, and then 32 changes to the lowest. Another learned potential relaxed the lowest again. DFT relaxed 3 of the proposed structures.", "reaction": "2 NH3(g) → NH2NH* + 1.5 H2(g)", "its_energy_eV": {"covered": {"rev-vdW-DF2": -0.08, "r²SCAN+rVV10": -0.17, "optB88-vdW": -0.01, "RPBE": 1.37, "range": "1.54 eV, 378% of their mean size (0.16 eV without RPBE)", "signs": "differ, but only by RPBE's"}, "clean": {"rev-vdW-DF2": 0.04, "r²SCAN+rVV10": 0.05, "optB88-vdW": 0.08, "RPBE": 1.09}}, "rise_from_the_clean_face_eV": {"rev-vdW-DF2": -0.12, "r²SCAN+rVV10": -0.22, "optB88-vdW": -0.08, "RPBE": 0.28, "range": "0.50 eV, 286% of their mean size (0.14 eV without RPBE)", "signs": "differ, but only by RPBE's"}, "in_rev-vdW-DF2": {"bonded": "N to 2 Ru; N to 1 Ru", "bonded_on_the_clean_face": "N to 2 Ru; N to 1 Ru", "bonds_to_the_slab_Å": {"N1–Ru(s)": [2.09, 2.09], "N3–Ru(s)": [2.12]}, "own_bonds_Å": {"N1–H2": 1.04, "N1–N3": 1.43, "N3–H4": 1.04, "N3–H5": 1.04}, "bader_charge_e": 0.05, "bader_charges_e": {"N1": -0.66, "H2": 0.45, "N3": -0.69, "H4": 0.47, "H5": 0.47}, "work_function_eV": {"the_layer_alone": 7.5, "with_it": 6.73}, "wavenumbers_cm-1": "247 253 386 460 549 745 787 978 1061 1203 1218 1509 3151 3247 3258", "to_the_nearest_spectators_Å": ["H4–F(l) 1.93", "H5–F(l) 1.96", "H2–F(l) 2.03"], "structure_Å": "N1 0.00 0.00 1.64; H2 0.00 0.66 2.44; N3 0.00 -1.39 1.95; H4 0.88 -1.70 2.40; H5 -0.87 -1.71 2.41; Ru(s) -1.26 0.43 0.02; Ru(s) 1.25 0.43 0.02; Ru(s) -0.01 -1.87 -0.12; F(l) 2.74 -1.71 1.89; F(l) -2.76 -1.71 1.88; F(l) -0.01 2.61 1.87"}, "run_times": ["a search for a fragment's layers with the learned potential PET-MAD (88 atoms): 1,569 s on 16 vCPUs (AMD EPYC).", "anneals by molecular dynamics, and relaxations with a learned potential, and not DFT (76 atoms): 120 s on one shared H100.", "relaxations with a learned potential, and not DFT, 2 runs (76 to 81 atoms): 2 s each on one shared H100.", "rev-vdW-DF2 relaxation of a slab in our DFT code, 7 runs (76 to 81 atoms): 43 to 110 s each on 16 vCPUs (AMD EPYC, Intel Xeon).", "rev-vdW-DF2 single point on a slab in our DFT code, with a search for lower electronic states, 3 runs (76 to 81 atoms): 32 to 667 s each on 16 vCPUs (AMD EPYC, Intel Xeon).", "a search for a fragment's poses with the learned potential PET-MAD (69 atoms): 149 s on 16 vCPUs (AMD EPYC).", "a search for a fragment's poses among spectators with the learned potential PET-MAD (81 atoms): 400 s on 16 vCPUs (Intel Xeon).", "r²SCAN+rVV10 single point on a slab in our DFT code, with a search for lower electronic states, 2 runs (76 to 81 atoms): 122 to 304 s each on 16 vCPUs (AMD EPYC, Intel Xeon).", "optB88-vdW single point on a slab in our DFT code, with a search for lower electronic states, 2 runs (76 to 81 atoms): 39 to 58 s each on 16 vCPUs (AMD EPYC).", "RPBE single point on a slab in our DFT code, with a search for lower electronic states, 2 runs (76 to 81 atoms): 35 to 41 s each on 16 vCPUs (AMD EPYC).", "rev-vdW-DF2 force constants of an adsorbate by finite differences in our DFT code (81 atoms): 578 s on 16 vCPUs (AMD EPYC)."]}